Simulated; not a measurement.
{"material": "Na on Cd₂SeTe(110)", "family": "semiconductors under one contact", "design": {"semiconductor": "Cd2SeTe", "face": "(110)", "contact": "Na"}, "name": "Na on Cd₂SeTe(110)", "semiconductor": "Cd2SeTe", "semiconductor_face": "(110)", "contact": "Na", "contact_structure": "bcc", "contact_space_group": "Im-3m", "spin": "none, so any magnetic order is left out", "terminating_element": null, "segregated_element": null, "method": "Periodic cells of alternating semiconductor and contact, each with two interfaces and its own orientation of the contact, which takes the strain. The learned potential PET-MAD chose each cell's endings and arrangement. Our DFT code then relaxed all but the semiconductor's middle in r²SCAN (PAW, 480 eV). A barrier joins r²SCAN's Fermi level to the bulk's HSE06 band edges through the electrostatic potential in that middle, with spin–orbit coupling in the valence edge. It and the interface energy are means of the cell's two interfaces. The interface energy is against the bulk semiconductor and the strained contact, whose strain energy is the learned potential's, at the chemical potentials given, which are in the middle of any range that is left free, and against the pure element for any added atoms. That with no reservoir has each cell at the potentials that favour it least, of those that the two crystals allow with the difference between the two mixed elements held as given. A relaxation has settled once its forces are under 0.12 eV/Å and the next step promises under 0.03 eV, or once they are under 0.35 eV/Å and two steps have gained under 0.03 eV.", "check_against_measurements": {"summary": "The calculated electron barriers were compared with 84 published values, for cleanly laid metals and a few silicides on 16 semiconductors, and their difference between two semiconductors under one contact was 0.42 eV off (root mean square), or 0.38 eV without two partly finished cases. Diamond, SiC, GaN and ZnO were then set aside, as their barriers had been 0.6 to 1.2 eV off in separate checks of changing the contact, and on the other eleven it was 0.30 eV off, against 0.58 eV for predicting none, with barriers that were 0.16 eV too low on average, and nearly 0.4 eV on ZnS, ZnTe and CdTe. The difference between two contacts on one III–V crystal was worse than predicting none, and so was that between two nitrides or other such compounds on Si or Ge. On Ge, counting a later comparison, six of the seven contacts that were calculated under 0.35 eV measure 0.49 to 0.60. The ordered alloys, InAs, GaSb, AlSb, AlP, BP, BAs, BeTe, CdSe, the polar faces of CdS, compound contacts on any of these but Si and Ge, hole barriers, interface energies and the effect of changing the face are unchecked.", "properties": {"electron barrier": {"bar": "missed, with an error in a change of 0.42 eV, against a bar of 0.40 and 1.50 for predicting no change, once two partly finished cases are counted", "least_change_taken_as_resolved": "0.45 eV"}}, "failed": {"a barrier's change between two contacts on one III–V crystal": "an error in a change of 0.22 eV, against a bar of 0.40 and 0.17 for predicting no change", "a barrier's change between two nitrides or other such compounds on Si or Ge": "an error in a change of 0.36 eV, against a bar of 0.40 and 0.26 for predicting no change"}}, "notes": ["every interface is clean and at 0 K; the search lets the outer 3 to 4 Å of each crystal mix, which for a reactive metal can take up most or all of the contact, as that may be only 11 Å thick", "the search is short and can miss the lowest arrangement, and the barriers have no image lowering or band bending", "the k-mesh is shifted to leave out the zone's centre, so states at a band's very edge aren't sampled; a negative barrier means that the Fermi level lies in the band, and its size is rough", "VASP supplied the band edges' small steps from the k-mesh to the true extrema, and the spin–orbit shift", "the two mixed elements' chemical potentials differ as the energies of formation of CdSe and CdTe do, or as nearly as the contact allows", "Cd₂SeTe is an ordered crystal, which stands for the alloy with equal parts", "a parent compound's calculated gap is 0.2 to 0.4 eV too narrow, so this crystal's is probably narrower than the real alloy's"], "caution": "Some of these results are doubtful; see the notes after them.", "electron_barrier_eV": 0.11, "hole_barrier_eV": 0.98, "hse06_band_gap_eV": 1.1, "interface_energy_J_per_m2": -3.2, "interface_energy_with_no_reservoir_J_per_m2": -2.58, "values_are": "means over the cells", "cells_without_a_result": 0, "barrier_standard_error_eV": 0.15, "barrier_standard_error_is": "from the difference between a cell's two interfaces", "chemical_potentials_against_the_elements_eV": {"Cd": -0.55, "Se": -0.95, "Te": -0.55, "Na": 0.0}, "cells": [{"contact_face": "(110)", "contact_strains_percent": [6.6, 5.9], "area_angstrom2": 56.9, "formula": "Cd22Na20Se14Te16", "electron_barrier_eV": 0.11, "hole_barrier_eV": 0.98, "interface_energy_J_per_m2": -3.2, "rough_electron_barriers_at_the_semiconductors_upper_and_lower_faces_from_the_field_in_its_middle_eV": [-0.03, 0.26], "k_mesh": [4, 4, 1], "largest_force_eV_per_angstrom": 0.035, "relaxation_settled": true, "thickest_mixed_layer_angstrom": 7.1, "contact_atoms": 20, "contact_atoms_over_3.6_angstrom_from_the_semiconductors": 0, "structure_from_the_learned_potential": {"lattice_angstrom": [[4.501, 6.324, 0.0], [-4.501, 6.324, 0.0], [0.062, -0.375, 38.969]], "species": ["Te", "Te", "Na", "Na", "Na", "Te", "Na", "Se", "Na", "Cd", "Se", "Na", "Na", "Se", "Na", "Cd", "Te", "Te", "Cd", "Cd", "Se", "Cd", "Se", "Cd", "Cd", "Te", "Cd", "Te", "Se", "Cd", "Se", "Cd", "Cd", "Te", "Cd", "Te", "Se", "Cd", "Se", "Cd", "Cd", "Te", "Cd", "Te", "Se", "Cd", "Se", "Cd", "Cd", "Cd", "Te", "Te", "Cd", "Na", "Se", "Se", "Na", "Na", "Te", "Na", "Na", "Te", "Na", "Na", "Na", "Cd", "Se", "Te", "Na", "Na", "Na", "Na"], "cartesian_positions_angstrom": [[-1.592, 8.322, -18.394], [2.778, 6.475, -17.888], [-0.138, 5.737, -18.752], [-1.403, 10.298, -16.097], [-3.25, 7.281, -16.044], [1.588, 10.66, -15.286], [1.993, 7.699, -15.302], [1.776, 2.756, -13.723], [-0.086, 4.762, -14.331], [-0.015, 9.411, -13.141], [0.939, 6.939, -12.871], [3.695, 7.595, -12.023], [-1.941, 6.781, -12.178], [0.305, 11.336, -11.257], [1.848, 4.507, -11.277], [-1.765, 4.182, -10.192], [-2.386, 8.202, -9.264], [2.125, 7.836, -9.122], [-0.286, 6.233, -9.041], [0.041, 0.027, -8.782], [0.019, 11.021, -6.728], [2.215, 3.249, -6.791], [-0.031, 4.767, -6.723], [-2.22, 3.194, -6.779], [0.0, 12.537, -4.5], [-2.25, 7.905, -4.5], [0.0, 6.213, -4.5], [2.25, 7.905, -4.5], [0.0, 11.068, -2.25], [2.25, 3.273, -2.25], [0.0, 4.744, -2.25], [-2.25, 3.273, -2.25], [0.0, 12.537, 0.0], [-2.25, 7.905, 0.0], [0.0, 6.213, 0.0], [2.25, 7.905, 0.0], [0.0, 11.068, 2.25], [2.25, 3.273, 2.25], [0.0, 4.744, 2.25], [-2.25, 3.273, 2.25], [0.0, 12.537, 4.5], [-2.25, 7.905, 4.5], [0.0, 6.213, 4.5], [2.25, 7.905, 4.5], [0.013, 11.027, 6.723], [2.245, 3.234, 6.775], [-0.022, 4.706, 6.716], [-2.255, 3.198, 6.795], [-0.15, 6.235, 8.85], [-4.353, 6.192, 8.89], [2.257, 7.818, 9.063], [-2.266, 8.063, 9.135], [-2.22, 3.415, 11.127], [2.227, 4.042, 11.13], [0.217, 11.308, 11.267], [-0.231, 5.068, 11.248], [-0.27, 7.844, 11.855], [0.306, 1.388, 11.951], [-2.211, 8.959, 13.941], [-0.389, 4.378, 13.962], [0.466, 10.769, 14.101], [2.231, 8.287, 13.791], [2.304, 5.474, 15.083], [-0.262, 7.826, 15.901], [0.158, 1.939, 15.933], [1.86, 9.925, 17.574], [0.0, 11.895, 16.825], [0.023, 4.957, 17.087], [-3.165, 2.527, 20.846], [2.156, 6.938, 18.19], [-3.721, 6.571, 19.315], [-1.654, 10.235, 18.624]]}, "structure_relaxed_in_r2scan": {"lattice_angstrom": [[4.501, 6.324, 0.0], [-4.501, 6.324, 0.0], [0.028, -0.381, 38.999]], "species": ["Te", "Te", "Na", "Na", "Na", "Te", "Na", "Se", "Na", "Cd", "Se", "Na", "Na", "Se", "Na", "Cd", "Te", "Te", "Cd", "Cd", "Se", "Cd", "Se", "Cd", "Cd", "Te", "Cd", "Te", "Se", "Cd", "Se", "Cd", "Cd", "Te", "Cd", "Te", "Se", "Cd", "Se", "Cd", "Cd", "Te", "Cd", "Te", "Se", "Cd", "Se", "Cd", "Cd", "Cd", "Te", "Te", "Cd", "Na", "Se", "Se", "Na", "Na", "Te", "Na", "Na", "Te", "Na", "Na", "Na", "Cd", "Se", "Te", "Na", "Na", "Na", "Na"], "cartesian_positions_angstrom": [[-1.578, 8.312, -18.352], [2.814, 6.512, -17.908], [-0.094, 5.741, -18.749], [-1.404, 10.33, -16.098], [-3.287, 7.283, -16.031], [1.59, 10.659, -15.279], [1.918, 7.685, -15.332], [1.783, 2.748, -13.72], [-0.083, 4.751, -14.313], [-0.017, 9.415, -13.137], [0.949, 6.95, -12.866], [3.705, 7.602, -12.039], [-1.92, 6.773, -12.176], [0.304, 11.342, -11.249], [1.836, 4.489, -11.274], [-1.766, 4.168, -10.211], [-2.378, 8.191, -9.245], [2.121, 7.825, -9.122], [-0.281, 6.2, -9.038], [0.039, 0.011, -8.786], [0.016, 11.02, -6.711], [2.21, 3.259, -6.798], [-0.035, 4.754, -6.689], [-2.219, 3.193, -6.797], [0.0, 12.537, -4.5], [-2.25, 7.905, -4.5], [0.0, 6.213, -4.5], [2.25, 7.905, -4.5], [0.0, 11.068, -2.25], [2.25, 3.273, -2.25], [0.0, 4.744, -2.25], [-2.25, 3.273, -2.25], [0.0, 12.537, 0.0], [-2.25, 7.905, 0.0], [0.0, 6.213, 0.0], [2.25, 7.905, 0.0], [0.0, 11.068, 2.25], [2.25, 3.273, 2.25], [0.0, 4.744, 2.25], [-2.25, 3.273, 2.25], [0.0, 12.537, 4.5], [-2.25, 7.905, 4.5], [0.0, 6.213, 4.5], [2.25, 7.905, 4.5], [0.018, 11.027, 6.704], [2.248, 3.245, 6.776], [-0.023, 4.704, 6.699], [-2.253, 3.201, 6.8], [-0.146, 6.22, 8.846], [-4.356, 6.182, 8.883], [2.258, 7.815, 9.051], [-2.263, 8.061, 9.122], [-2.226, 3.403, 11.135], [2.233, 4.051, 11.139], [0.225, 11.315, 11.253], [-0.233, 5.059, 11.235], [-0.273, 7.82, 11.876], [0.318, 1.386, 11.973], [-2.204, 8.971, 13.949], [-0.397, 4.394, 13.972], [0.47, 10.769, 14.1], [2.241, 8.276, 13.768], [2.296, 5.475, 15.116], [-0.277, 7.835, 15.942], [0.154, 1.95, 15.952], [1.85, 9.914, 17.589], [0.004, 11.906, 16.822], [0.024, 4.965, 17.12], [-3.178, 2.568, 20.838], [2.178, 6.946, 18.185], [-3.7, 6.538, 19.317], [-1.631, 10.207, 18.635]]}}], "notes_on_the_results": {"notes": ["in cell 1 the two interfaces together are rich in the semiconductor's anions, as the search could choose among a face's endings and add atoms; a real contact with fewer to draw on could have another barrier", "in cell 1 none of the contact's atoms is clear of the semiconductor's, so the Fermi level is the reacted layer's, which needn't be a metal", "at electron barriers under 0.14 eV the Fermi level is inside r²SCAN's own conduction band, whose electrons may hold the barrier up", "in its cell the two crystals have mixed, so the interface isn't abrupt: the barrier there is that of the mixed layer found, and not of the contact's own crystal and face, and the interface energy includes the heat of that reaction, as far as this thin cell and short search let it go", "the search could add or remove atoms at the chemical potentials given, as if from a reservoir, and the interface energy includes what that gained; had the two crystals been their only source, with pure elements left over or the alloy's proportions shifted, the same cells would give −2.58 J/m², or less if those elements reacted in turn", "in cell 1 the thin contact has sheared, changed its structure or lost its order, as most atoms in its middle have left its crystal's sites, and the interface energy includes what that gained"]}, "run_times": ["structure search with the learned potential PET-MAD, 3 runs (72 to 151 atoms): 326 to 1,068 s each on 16 vCPUs (AMD EPYC, Intel Xeon).", "r²SCAN relaxation in our DFT code (72 atoms): 147 s on 16 vCPUs (AMD EPYC).", "r²SCAN single point in our DFT code (72 atoms): 172 s on 16 vCPUs (AMD EPYC)."]}